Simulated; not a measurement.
{"formula": "LaNiAs2", "space_group": "I-4m2", "property": "plasma frequency and Fermi velocity", "method": {"name": "r²SCAN", "program": "The DFT code and BoltzTraP2 26.3.1", "known_error": "In our tests on 28 metals, its plasma frequencies missed the measured ones by 13% in the median and were mostly too high, most of all in the magnets Fe and FeSn, at 1.7 and 2.6 times the measured."}, "notes": ["BoltzTraP2 interpolated the bands from 264 irreducible k-points. The sums over the Fermi surface are at 300 K, without spin–orbit coupling. The plasma frequency is Drude's, unscreened. All electrons are taken to have one mean free path λ, which isn't calculated. Correlations that make electrons heavier are left out."], "caution": "The crystal's structure or ground state is in some doubt; see the notes after the results.", "structure": {"cell": {"a": 4.135, "c": 9.599}, "sites": [["La", "2a", 0, 0, 0], ["Ni", "2c", 0, 0.5, 0.25], ["As", "4e", 0, 0, 0.3648]], "relaxed_in": "r²SCAN", "starting_structure": "a calculated one from the Alexandria database"}, "values": {"plasma_frequency_eV": 3.99, "rms_fermi_velocity_1e5_m_per_s": 5.51, "resistivity_times_mean_free_path_1e-16_ohm_m2": 17.3, "lowest_plasma_frequency_eV": 3.96, "highest_plasma_frequency_eV": 4.05, "resistivity_times_mean_free_path_along_best_axis_1e-16_ohm_m2": 16.0, "resistivity_times_mean_free_path_along_worst_axis_1e-16_ohm_m2": 18.0}, "ground_state": {"method": "r²SCAN", "program": "dft", "energy_above_hull_meV_per_atom": 42, "magnetic_order": "none"}, "notes_on_the_results": {"notes": ["The plasma frequency is 3.96 eV in the ab plane and 4.05 along c, with a root mean square of 3.99. On their own k-mesh, these sums have 0.41 states per eV and atom at the Fermi level.", "The resistivity times λ is 18.0 × 10⁻¹⁶ Ω m² in the ab plane and 16.0 along c, with a harmonic mean of 17.3.", "The remaining notes are on the crystal's structure and ground state.", "Learned potentials relaxed some other structures of this formula and put them higher, and DFT didn't calculate them, so one may still be lower."]}, "run_times": {"this_property": ["r²SCAN single point with band energies, 3 runs (4 atoms, 512 k-points): from 11 s (bands at 89 k-points) to 26 s (bands at 320 k-points) on 4 vCPUs (AMD EPYC), summing to 55 s.", "BoltzTraP2, band interpolation and Boltzmann transport, 2 runs (4 atoms, 4 bands): 5 s (264 irreducible k-points) and 7 s (89 irreducible k-points) on 4 vCPUs (Intel Xeon).", "Together these used 4.5 vCPU-minutes."]}}